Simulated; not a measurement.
{"formula": "LiTaO3", "space_group": "R3c", "property": "the gap in a hybrid whose exact exchange follows the crystal's screening at every distance", "method": {"name": "a range-separated dielectric-dependent hybrid, starting from the crystal as relaxed in r²SCAN", "program": "dft", "run_in": "DD-RSH-CAM with spin–orbit coupling", "in_general": "DD-RSH-CAM (Chen et al., 2018, Phys. Rev. Materials 2, 073803) has full exact exchange at short range, and at long range a share 1/ε∞, by r²SCAN. Elements beyond Ni bring spin–orbit coupling, except beside some lanthanides. Zero-point motion is omitted. On 37 semiconductors without O or Cu, at measured cells, its mean error was 0.16 eV, and plain HSE06's 0.22. Many oxides' gaps are 0.5 to 1 eV too wide. The DFT code gives the permittivity, the screening and the levels. Our own scripts fit the range, and find the band edges, taking levels between the k-mesh's points from a like hybrid of shorter range.", "caveats": ["Where a band edge is made of d levels whose shell isn't full, DD-RSH-CAM's gap can be far too wide: by 1 to 3 eV in the monoxides from MnO to NiO (Liu et al., 2020, J. Phys.: Condens. Matter 32, 015502). In our tests it is 0.7 eV too wide in TiO₂, whose shell is empty, and in LiCoO₂, whose cobalt has no moment, it is 6.5 eV where HSE06 gives 4.2."]}, "notes": ["The DFT code calculated the crystal as relaxed in r²SCAN, with no atom moved, and made its orbitals self-consistent in the dielectric-dependent hybrid DD-RSH-CAM. Here its share of exact exchange falls from 100% at short range to 21.6% at long range, and the rest is PBE's. The share is half way down when two electrons are 0.34 Å apart.", "Where a band edge is made of d levels whose shell isn't full, DD-RSH-CAM's gap can be far too wide: by 1 to 3 eV in the monoxides from MnO to NiO (Liu et al., 2020, J. Phys.: Condens. Matter 32, 015502). In our tests it is 0.7 eV too wide in TiO₂, whose shell is empty, and in LiCoO₂, whose cobalt has no moment, it is 6.5 eV where HSE06 gives 4.2."], "values": {"band_gap_by_DD-RSH-CAM_in_eV": 6.47, "excess_of_the_least_direct_gap_over_the_band_gap_by_DD-RSH-CAM_in_eV": 0.02, "electronic_permittivity_by_r²SCAN": 4.62, "inverse_range_of_the_screening_in_Å⁻¹": 1.4}, "structure": {"cell": {"a": 5.136, "c": 13.8}, "sites": [["Li", "6a", 0, 0, 0], ["Ta", "6a", 0, 0, 0.2168], ["O", "18b", 0.0471, 0.3437, 0.2856]], "relaxed_in": "r²SCAN", "starting_structure": "a measured one from the Crystallography Open Database"}, "notes_on_the_results": {"notes": ["The share at long range is the inverse of the electronic permittivity, which by perturbation theory in r²SCAN is 4.62, the mean of the principal values 4.61, 4.61 and 4.64.", "The inverse range, μ = 1.40 Å⁻¹, is fitted to the screening, as calculated at 452 wavevectors in the random-phase approximation on r²SCAN's bands.", "Band gap in DD-RSH-CAM, with spin–orbit coupling: 6.47 eV, indirect, from a point near k = (0, 0, 0.5) to a point near k = (0, 0, 0.06). At their nearest, the two edges' k-points lie 0.20 Å⁻¹ apart. The least direct gap is 6.50 eV, at a point near k = (0, 0, 0.06). Without the coupling the band gap is 6.58 eV. Here k is in the reciprocal axes of the conventional cell."]}, "run_times": {"this_calculation": ["r²SCAN DFPT permittivity and Born charges with their ground state (10 atoms, 108 k-points, further k-points of its own for the field's response): 15 s on 4 vCPUs (AMD EPYC 7R43).", "RPA@r²SCAN dielectric matrix at one q-point with its ground state (10 atoms, 4 k-points, 943 empty bands, 150 eV screening cutoff): 4 s on 16 vCPUs (AMD EPYC).", "DD-RSH-CAM single point (10 atoms, 4×4×4 k-mesh): 23 s on 16 vCPUs (Intel Xeon).", "DD-RSH-CAM's screened stand-in single point with band energies (10 atoms, 4×4×4 k-mesh, bands at 3 k-points): 14 s on 16 vCPUs (AMD EPYC).", "DD-RSH-CAM+SOC single point (10 atoms, 4×4×4 k-mesh): 46 s on 16 vCPUs (AMD EPYC).", "DD-RSH-CAM's screened stand-in+SOC single point with band energies (10 atoms, 4×4×4 k-mesh, bands at 3 k-points): 74 s on 16 vCPUs (AMD EPYC).", "Together these used 44 vCPU-minutes."]}}